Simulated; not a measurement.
{"formula": "SrTiPt2Al", "space_group": "I-4m2", "property": "surface energy and work function", "of": {"face": "(1 0 1)", "terminations": ["Ti, with Pt at 0.51 Å beneath it as cut", "Sr, with Al at 0.99 Å beneath it as cut"]}, "method": {"name": "r²SCAN on a slab", "program": "dft", "known_error": "In our r²SCAN tests, work functions were 0.2 eV too low on average and up to 0.7 (37 faces of 16 crystals), and five elements' mean surface energies within 21% of measurement; compounds' are untested."}, "notes": ["The surface stress is rough: in our test on one face of a metal, it went from 0.8 to 1.9 N/m with the mesh and the thickness.", "The cut breaks 15.6 Sr–Pt (3.28 Å), 11.7 Sr–Ti (3.56 Å), 7.8 Ti–Al (2.97 Å), 3.9 Pt–Al (2.57 Å), 3.9 Sr–Al (3.56 Å) and 3.9 Ti–Pt (2.57 Å) bonds per nm², for the two new faces together.", "The slab's two sides differ, so its energy and stress are their means, and any pair of numbers is in the order of the terminations.", "The slab is bare and stoichiometric. A learned potential (PET-OMat) chose its cut and starting positions, from which r²SCAN relaxed it, with its middle held. A reconstruction may have been missed, and no other thickness was tried.", "The values leave out spin–orbit coupling."], "values": {"mean_surface_energy_J_per_m2": 1.39, "work_function_eV": [3.49, 2.17], "mean_tensile_surface_stress_averaged_over_directions_N_per_m": 1.4, "outer_atoms_move_out_from_slab_middle_A": [{"Ti": -0.18}, {"Sr": -0.08}]}, "structure": {"cell": {"a": 4.2, "c": 11.476}, "sites": [["Sr", "2a", 0, 0, 0], ["Ti", "2c", 0, 0.5, 0.25], ["Pt", "4e", 0, 0, 0.3794], ["Al", "2d", 0, 0.5, 0.75]], "relaxed_in": "r²SCAN", "starting_structure": "a calculated one from the Alexandria database", "slab": {"atoms": 20, "thickness_A": 15.8, "surface_cell": {"a": 4.2, "b": 6.46, "gamma": 109.0}}}, "ground_state": {"method": "r²SCAN", "program": "dft", "energy_above_hull_meV_per_atom": 29, "magnetic_order": "none"}, "notes_on_the_results": {"notes": ["Another cut of this face gives 1.37 J/m², as the mean of its two sides."]}, "run_times": {"this_property": ["The learned potential PET-OMat, first guess at the structure, which DFT may not use (5 atoms): 11 s on 4 vCPUs (AMD EPYC).", "The learned potential PET-OMat, screening and relaxations of candidate slabs, 3 runs (at most 112 atoms): from 30 s (1 face) to 86 s (13 faces) on 16 vCPUs, summing to 2.9 min.", "r²SCAN relaxation in a fixed cell, 5 runs (cell with vacuum): from 35 s (15 atoms, 81 k-points, 4 steps) to 2.8 min (40 atoms, 27 k-points, 5 steps) on 16 vCPUs (Intel Xeon), summing to 8.6 min.", "r²SCAN single point, 7 runs: from 40 s (10 atoms, 1,200 k-points) to 3.1 min (30 atoms, 100 k-points, cell with vacuum) on 16 vCPUs, summing to 10 min.", "r²SCAN single point, 3 runs (5 atoms): from 81 s (2,028 k-points) to 2.6 min (2,093 k-points) on 4 vCPUs (Intel Xeon), summing to 5.8 min.", "Together these used 6.1 vCPU-hours.", "These runs were for 5 cuts of its faces together."]}}